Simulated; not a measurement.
{"formula": "Y3VO6", "space_group": "Cmc2_1", "property": "band gap", "method": {"name": "HSE06, without phonons or spin–orbit coupling", "program": "dft", "known_error": "In our tests on seven magnetic oxides of Ti or V, HSE06's gap was 0.9 to 2.2 eV wider than the measured one."}, "notes": ["Whether the gap is direct is judged in the zone of the magnetic cell, which is twice as large as the crystal's primitive cell and folds its bands.", "Excitations within a partly filled d shell can absorb light far below this gap.", "The remaining notes are on the crystal's structure and ground state.", "r²SCAN+U can choose the wrong magnetic order, or give one to a crystal that really has none."], "caution": "The crystal's structure or ground state is in some doubt; see the notes after the results.", "structure": {"cell": {"a": 8.929, "b": 10.786, "c": 5.478}, "sites": [["Y", "4a", 0, 0.1038, 0], ["Y", "8b", 0.2032, 0.3857, 0.0537], ["V", "4a", 0, 0.3463, 0.5611], ["O", "4a", 0, 0.2763, 0.2444], ["O", "4a", 0, 0.4901, 0.8802], ["O", "8b", 0.149, 0.2539, 0.7442], ["O", "8b", 0.1588, 0.0138, 0.2773]], "relaxed_in": "r²SCAN+U (U = 1 eV on V)", "starting_structure": "a calculated one from the Alexandria database"}, "values": {"band_gap_eV": 3.18, "gap_type": "indirect, but nearly direct", "least_direct_gap_eV": 3.19, "sizes_of_the_largest_moments_within_atomic_spheres_μB": {"V": 1.42}}, "ground_state": {"method": "r²SCAN+U", "program": "dft", "energy_above_hull_meV_per_atom": 82, "band_gap_eV": 1.77, "magnetic_order": "antiferromagnetic"}, "notes_on_the_results": {"notes": ["The remaining notes are on the crystal's structure and ground state.", "Another structure of this formula, one from Alexandria in space group R-3, lies 60 meV per atom below the crystal."]}, "run_times": {"this_property": ["HSE06 single point with band energies (40 atoms, 16 k-points, bands at 5 k-points, spin-polarised): 2.1 min on 32 vCPUs (AMD EPYC)."]}}